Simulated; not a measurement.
{"formula": "MoSeS", "space_group": "P-3m1", "property": "Bader charges", "method": {"name": "r²SCAN+rVV10, with Bader's analysis of the density", "program": "our DFT code", "known_error": "In our tests on over 100 crystals, our DFT code's and VASP's mean charges of an element differed by 0.01 e in the median, and by about 0.3 e at most, in perchlorates, where our DFT code's match a calculation with all the electrons."}, "notes": ["A Bader charge is not an oxidation state: in a salt it's usually smaller, and in an alloy it also counts how the atoms share the space.", "Our own script averages the atoms' charges, and gives any maximum of the density on a bond between two like atoms of a non-metal or metalloid to those atoms."], "caution": "The crystal's structure or ground state is in some doubt; see the notes after the results.", "values": {"mean_charges_e": {"Mo": 1.19, "Se": -0.52, "S": -0.67}, "mean_basin_volumes_Å3": {"Mo": 13.1, "Se": 23.9, "S": 21.5}}, "structure": {"cell": {"a": 3.241, "c": 12.871}, "sites": [["Mo", "2c", 0, 0, 0.2375], ["Se", "2d", "1/3", "2/3", 0.3688], ["S", "2d", "1/3", "2/3", 0.1193]], "relaxed_in": "r²SCAN+rVV10", "starting_structure": "a calculated one from the Materials Project"}, "ground_state": {"method": "r²SCAN+rVV10", "program": "our DFT code", "energy_above_hull_meV_per_atom": 16, "magnetic_order": "none"}, "notes_on_the_results": {"notes": ["The remaining notes are on the crystal's structure and ground state.", "At its size, the gap in r²SCAN+rVV10 is typically 20 to 40% too narrow, by our tests, and can be under half the real one."]}, "run_times": {"this_property": ["Our DFT code, r²SCAN+rVV10 single point with Bader charges (6 atoms, 432 k-points): 12 s on 4 vCPUs (AMD EPYC)."]}}